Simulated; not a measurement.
{"title": "On bare amorphous HfO₂, one Hf atom takes 4 tfac", "sort": "removal by an acid", "process": "A model of a step in thermal atomic layer etching. Materials and reagents are varied systematically, so this pair needn't be a known or workable etch.", "surface": "bare amorphous HfO₂. The reacting atom is one of the top Hf atoms, chosen for its low coordination. It starts with 5 O as neighbours.", "notation": "Each energy is that of its equation's right side less the left, so it's negative where energy is released. What isn't in square brackets is a gas. tfac is trifluoroacetylacetonate.", "series": [{"series": "On oxides, a metal atom takes 4 tfac", "what_changes": "the surface", "here": "bare amorphous HfO₂"}, {"series": "On bare amorphous HfO₂, one Hf atom takes 4 of an anionic ligand", "what_changes": "the ligand", "here": "tfac"}, {"series": "On bare amorphous HfO₂, one Hf atom takes one tfac after another", "what_changes": "their number", "here": 4}, {"series": "On oxides, a metal atom takes as many tfac as its valence", "what_changes": "the surface", "here": "bare amorphous HfO₂"}], "method": {"slab": "The slab was cut from a glass that the learned potential PET-MAD-S 1.6 quenched from the melt, and that r²SCAN+rVV10 relaxed to zero stress. Its lower part is held, and carries three split water molecules. That potential placed the water, and annealed the slab, and r²SCAN+rVV10 then chose among several forms. For this record DFT relaxed all but the 49 held atoms of the slab's 93 (Hf₂₈H₆O₅₉), in a periodic cell of 11.05 by 10.82 Å at 92° (1.19 nm²) that is 30 Å high.", "dft": "Plane-wave PAW DFT in our DFT code, with a cutoff of 570 eV (around which the plane waves fade out), the Γ point alone, Gaussian smearing of 0.02 eV and a dipole correction. Each gas is one molecule in a box, at the same cutoff. Structures were converged on r²SCAN+rVV10's own forces, to 0.03 eV/Å unless a doubt says otherwise, by our optimiser, in which a learned potential only chooses the next point. Each energy is then a single point with a search for lower electronic states, magnetic ones included. The values in HSE06-D3(BJ), rev-vdW-DF2, RPBE and ωB97M-V are such single points on r²SCAN+rVV10's structures, and not those methods' own minima or saddles. RPBE has no dispersion term, so can put a state that dispersion binds, as it does a large adsorbed molecule, far too high.", "search": "Each changed surface was searched with the potential PET-MAD-S 1.6, learned from r²SCAN without spin, with D3(BJ) added, in 528 to 576 relaxations from random starts, short hot dynamics, ligands placed anew, hops of anions and hops of protons. Only forms in which every ligand is whole and bonded to the reacting atom, and no other metal atom has moved by over 1.6 Å, were counted. Those counts include a deeper search, from new starts and with more moves of anions, for the surface with 3 tfac on its Hf atom and 3 H on its O atoms, the surface with 4 tfac on its Hf atom and 4 H on its O atoms and the surface without its Hf atom and with 4 H in its place. The vacancy was also searched without the limit on moves, which gained 0.1 eV at most. More starts were then made from these states' forms and their relatives' (with other ligands, or more or fewer, on this slab or a like one), and most were first relaxed and ranked with a second learned potential. Such a start led DFT to the given form of [the surface with 3 tfac on its Hf atom and 3 H on its O atoms] and [the surface with 4 tfac on its Hf atom and 4 H on its O atoms]. This record's counts and times leave out that ranking, and the starts that weren't kept. Molecules' shapes and spins were searched with the learned potential OrbMol-v2. DFT relaxed the lowest one or few of each, and its own lowest is given. A lower form may exist."}, "known_errors": ["This sort missed our check against whether acetylacetone etches oxide powders continuously, a little or not at all, which tests only an order. Over 9 cases, the energy of an atom's whole removal from one flat face in r²SCAN+rVV10 put 7 of 20 like pairs (35%) in the measured order, where the mark was 75% and chance gives 50%. So these energies alone don't tell which oxides an acid etches. No other acid was tested. Split afterwards, 4 of 6 pairs of one valence were right, but only 3 of the other 14. The likely reason is that these energies lack the entropy of the gas that is used up, and so favour a metal that takes more ligands.", "A search with twice the effort and another seed led DFT to a form of one of the changed surfaces over 0.1 eV lower in 11 of 46 repeated cases (by up to 1.33 eV). Those repeats were made without any deeper search. On halides, slabs with 1.5 to 2.1 times the atoms changed 12 cases' energies by 0.076 eV on average (2.1% of their mean size), and by at most 0.22. VASP, on the same structures and where it found the same total moments, changed 26 cases' energies by 0.035 eV on average (1.3% of their mean size), and by at most 0.18. A finer k-mesh changed 24 cases' energies by 0.007 eV on average (0.2% of their mean size), and by at most 0.08.", "With two or more ligands on the atom, one search alone can miss a far lower form. ", "Molecules and crystals passed our check of the changes between like cases, against measured or tabulated enthalpies, which include the vibrations that these energies lack. r²SCAN+rVV10's mean errors, with their shares of the enthalpies' mean size, were 0.17 eV (5%) for 19 sublimations of halides, 0.10 eV (9%) for 13 gaseous dimers and adducts, 0.31 eV (33%) for 9 gas reactions that each exchange two to four F for Cl (half of it from InF₃ alone) and 0.33 eV (35%) for 4 reactions that form gaseous acetylacetonates. In the first two groups its values mostly lie above the enthalpies. On r²SCAN+rVV10's structures the four shares were 4, 8, 50 and 52% in HSE06-D3(BJ); 11, 10, 39 and 46% in rev-vdW-DF2; 43, 42, 41 and 53% in RPBE; 4, 5, 35 and 24% in ωB97M-V.", "Energies are electronic ones, extrapolated to no smearing, with no zero-point, thermal or entropy terms and no spin–orbit coupling. They hold for this slab and coverage, and the slab's size wasn't varied for this case.", "These are differences between minima. No barrier was calculated, nor any decomposition of the ligands, and each gas is the one written molecule, though some would condense or form larger ones."], "doubts": ["This is one patch of 1.2 nm² of one glass, whose sites differ from each other and from other patches'.", "Some of these results are doubtful; see the notes after them."], "values": [{"quantity": "energy to take up the last ligand from its acid", "definition": "[the surface with 3 tfac on its Hf atom and 3 H on its O atoms] + Htfac → [the surface with 4 tfac on its Hf atom and 4 H on its O atoms]", "eV": {"r²SCAN+rVV10": -0.96, "HSE06-D3(BJ)": -0.71, "rev-vdW-DF2": -0.67, "RPBE": 0.57, "ωB97M-V": -1.06}, "agreement": "The 4 methods with dispersion agree on the sign, and span 0.39 eV, or 41% of r²SCAN+rVV10's value. RPBE, without dispersion, has the opposite sign to r²SCAN+rVV10."}, {"quantity": "energy for the atom to leave with its ligands", "definition": "[the surface with 4 tfac on its Hf atom and 4 H on its O atoms] → [the surface without its Hf atom and with 4 H in its place] + Hf(tfac)₄", "eV": {"r²SCAN+rVV10": 2.97, "HSE06-D3(BJ)": 3.04, "rev-vdW-DF2": 2.29, "RPBE": -1.18, "ωB97M-V": 3.19}, "agreement": "The 4 methods with dispersion agree on the sign, and span 0.90 eV, or 30% of r²SCAN+rVV10's value. RPBE, without dispersion, has the opposite sign to r²SCAN+rVV10."}, {"quantity": "energy of the whole removal from this site", "definition": "[the starting surface] + 4 Htfac → [the surface without its Hf atom and with 4 H in its place] + Hf(tfac)₄", "eV": {"r²SCAN+rVV10": -4.31, "HSE06-D3(BJ)": -3.82, "rev-vdW-DF2": -3.66, "RPBE": -2.16, "ωB97M-V": -4.47}, "agreement": "The 4 methods with dispersion agree on the sign, and span 0.81 eV, or 19% of r²SCAN+rVV10's value. RPBE, without dispersion, has the same sign as r²SCAN+rVV10."}], "notes": ["In the search for the surface with 3 tfac on its Hf atom and 3 H on its O atoms, the learned potential met a form 0.70 eV below the given one, in which a ligand was no longer bonded to the reacting atom, and which DFT didn't calculate. That form was passed over, so the state may be metastable.", "With 3 tfac, the Hf atom has moved 2.9 Å from its site, and is already partly removed.", "In the search for the surface with 4 tfac on its Hf atom and 4 H on its O atoms, the learned potential met a form 0.21 eV below the given one, in which a ligand was no longer bonded to the reacting atom, and which DFT didn't calculate. That form was passed over, so the state may be metastable.", "With 4 tfac, the Hf atom has moved 5.3 Å from its site, and is already partly removed."], "states": {"about": "All of these are r²SCAN+rVV10's, unless a key names another method. An atom's number is its place in the cell, and a bonded neighbour is any atom within about 1.3 times the sum of the covalent radii. A slab's gap and edges are those of the whole thin slab at its k-points, surface states and underside included, so they aren't the material's own. Where a molecule has no bound empty level, its LUMO is a state of its box. The dipole is the whole cell's, and is positive where its positive end is on top. Numbers differ from state to state. Positions are those of the reacting atom, its ligands and their bonded neighbours, or of the atoms around a vacancy, with the vacuum along +z.", "each": [{"state": "the starting surface", "formula": "Hf₂₈H₆O₅₉", "bonded_neighbours_Å": {"Hf84": "O68 2.01, O83 2.01, O54 2.02, O81 2.06, O78 2.22"}, "bonds_that_tie_it_to_the_surface_Å": {"Hf84": [2.01, 2.01, 2.02, 2.06, 2.22]}, "bader_charges_e": {"Hf84": 2.67}, "gap_eV": {"r²SCAN+rVV10": 4.29, "HSE06-D3(BJ)": 5.35}, "band_edges_from_the_vacuum_eV": {"r²SCAN+rVV10": {"highest_filled": -7.09, "lowest_empty": -2.8}, "HSE06-D3(BJ)": {"highest_filled": -7.79, "lowest_empty": -2.43}}, "dipole_e_Å": -0.37, "positions_Å": "O54 0.50 6.81 13.90; O68 3.05 8.14 14.26; O78 0.85 4.96 15.83; O81 3.36 5.31 15.56; O83 0.99 8.44 15.93; Hf84 1.97 6.80 15.29"}, {"state": "the surface with 3 tfac on its Hf atom and 3 H on its O atoms", "formula": "Hf₂₈C₁₅H₂₁O₆₅F₉", "other_starts_relaxed_by_dft_lie_higher_by_eV": [0.07, 0.07, 0.18, 1.0, 1.03, 1.1, 1.13], "bonded_neighbours_Å": {"Hf84": "8 O at 2.07 to 2.43", "H94": "O68 0.97", "H95": "O82 0.96", "H96": "O83 0.97"}, "bonds_that_tie_it_to_the_surface_Å": {"Hf84": [2.07, 2.08]}, "ligands'_bonds_to_metal_atoms_Å": ["tfac: O97–Hf84 2.26, O106–Hf84 2.13", "tfac: O111–Hf84 2.16, O120–Hf84 2.20", "tfac: O125–Hf84 2.15, O134–Hf79 2.20, O134–Hf84 2.43"], "rise_from_its_starting_place_Å": 2.42, "bader_charges_e": {"Hf84": 2.79, "O97": -1.21, "O106": -1.25, "O111": -1.23, "O120": -1.25, "O125": -1.22, "O134": -1.29, "sum over the ligands": -2.19}, "gap_eV": {"r²SCAN+rVV10": 3.02, "HSE06-D3(BJ)": 3.99}, "dipole_e_Å": -0.18}, {"state": "the surface with 4 tfac on its Hf atom and 4 H on its O atoms", "formula": "Hf₂₈C₂₀H₂₆O₆₇F₁₂", "other_starts_relaxed_by_dft_lie_higher_by_eV": [0.34, 0.37, 0.38, 1.36, 1.44, 1.49, 1.49], "bonded_neighbours_Å": {"Hf84": "8 O at 2.08 to 2.31", "H94": "O82 0.97", "H95": "O83 0.97", "H96": "O68 0.97", "H97": "O72 0.97"}, "bonds_that_tie_it_to_the_surface_Å": {"Hf84": [2.12, 2.31]}, "ligands'_bonds_to_metal_atoms_Å": ["tfac: O98–Hf84 2.18, O107–Hf84 2.14", "tfac: O121–Hf55 2.28, O121–Hf84 2.17", "tfac: O135–Hf84 2.08", "tfac: O140–Hf84 2.21, O149–Hf74 2.34, O149–Hf84 2.21"], "rise_from_its_starting_place_Å": 3.3, "bader_charges_e": {"Hf84": 2.78, "O98": -1.22, "O107": -1.25, "O112": -1.19, "O121": -1.3, "O126": -1.21, "O135": -1.28, "O140": -1.22, "O149": -1.28, "sum over the ligands": -2.94}, "gap_eV": {"r²SCAN+rVV10": 2.39, "HSE06-D3(BJ)": 3.44}, "band_edges_from_the_vacuum_eV": {"r²SCAN+rVV10": {"highest_filled": -5.79, "lowest_empty": -3.4}, "HSE06-D3(BJ)": {"highest_filled": -6.47, "lowest_empty": -3.03}}, "dipole_e_Å": 0.4, "positions_Å": "O51 3.56 2.57 16.51; Hf55 5.21 4.12 15.89; O68 3.06 8.18 14.26; O72 5.57 2.85 17.67; Hf74 5.02 1.01 16.41; O82 3.51 -0.50 16.63; O83 1.25 -1.95 15.90; Hf84 3.45 3.00 18.59; H94 2.88 -0.42 17.36; H95 1.19 -1.75 16.84; H96 2.58 7.47 14.71; H97 6.25 3.19 18.28; O98 2.57 4.54 19.85; C99 2.85 4.93 21.03; C100 1.88 5.99 21.56; F101 2.21 6.44 22.77; F102 1.84 7.04 20.72; F103 0.63 5.49 21.63; C104 3.90 4.53 21.83; C105 4.88 3.63 21.36; C106 6.09 3.33 22.19; O107 4.83 3.08 20.22; H108 4.01 4.96 22.81; H109 6.04 3.77 23.18; H110 6.97 3.70 21.67; H111 6.20 2.24 22.27; O112 6.72 4.81 19.11; C113 6.26 5.90 19.42; C114 7.18 6.80 20.29; F115 6.52 7.31 21.36; F116 7.63 7.84 19.56; F117 8.23 6.13 20.75; C118 5.03 6.53 19.07; C119 4.05 6.10 18.21; C120 2.98 7.00 17.74; O121 4.03 4.88 17.69; H122 4.89 7.52 19.47; H123 2.83 7.86 18.40; H124 2.04 6.46 17.59; H125 3.28 7.39 16.76; O126 1.29 -0.14 18.21; C127 0.13 0.23 18.40; C128 -0.88 -0.91 18.72; F129 -2.13 -0.65 18.28; F130 -0.96 -1.08 20.05; F131 -0.50 -2.08 18.19; C132 -0.42 1.53 18.48; C133 0.26 2.73 18.33; C134 -0.42 4.02 18.65; O135 1.49 2.79 17.92; H136 -1.46 1.60 18.74; H137 -0.14 4.77 17.91; H138 -0.04 4.36 19.61; H139 -1.50 3.91 18.72; O140 2.37 1.97 20.22; C141 2.67 0.99 20.94; C142 1.74 0.81 22.15; F143 1.90 1.85 22.99; F144 0.46 0.80 21.77; F145 1.99 -0.31 22.83; C146 3.74 0.12 20.77; C147 4.53 0.15 19.62; C148 5.70 -0.75 19.49; O149 4.28 0.95 18.64; H150 3.94 -0.63 21.52; H151 5.63 -1.34 18.57; H152 5.82 -1.39 20.36; H153 6.60 -0.13 19.36"}, {"state": "Htfac", "formula": "C₅H₅O₂F₃", "bonded_neighbours_Å": {"H1": "O11 1.02"}, "bader_charges_e": {"H1": 0.65, "O11": -1.19}}, {"state": "the surface without its Hf atom and with 4 H in its place", "formula": "Hf₂₇H₁₀O₅₉", "other_starts_relaxed_by_dft_lie_higher_by_eV": [0.0, 0.24, 0.24], "bonded_neighbours_Å": {"H93": "O68 0.96", "H94": "O81 0.96", "H95": "O82 0.96", "H96": "O83 0.96", "O68": "H93 0.96, Hf48 2.15, Hf64 2.19", "O54": "Hf62 2.09, Hf69 2.10, Hf33 2.12", "O81": "H94 0.96, Hf55 2.08, Hf79 2.29", "O83": "H96 0.96, Hf64 2.19, Hf69 2.22", "O78": "Hf62 1.96, Hf79 1.99"}, "gap_eV": {"r²SCAN+rVV10": 4.46, "HSE06-D3(BJ)": 5.53}, "dipole_e_Å": 0.08, "positions_Å": "O54 0.31 6.95 13.90; O68 3.13 8.26 14.29; O78 0.67 4.58 16.00; O81 3.22 4.90 15.92; O82 3.17 10.63 16.75; O83 0.94 8.94 15.94; H93 2.88 7.48 14.80; H94 2.76 5.45 16.56; H95 2.58 10.69 17.51; H96 1.19 8.45 16.72"}, {"state": "Hf(tfac)₄", "formula": "HfC₂₀H₁₆O₈F₁₂", "other_starts_relaxed_by_dft_lie_higher_by_eV": [0.0], "bonded_neighbours_Å": {"Hf1": "8 O at 2.14 to 2.20"}, "bader_charges_e": {"Hf1": 2.81, "O2": -1.22, "O11": -1.23, "O16": -1.22, "O25": -1.23, "O30": -1.21, "O39": -1.24, "O44": -1.22, "O53": -1.23}, "homo_lumo_gap_eV": {"r²SCAN+rVV10": 3.38, "HSE06-D3(BJ)": 4.22}, "positions_Å": "Hf1 10.00 9.91 11.17; O2 8.51 9.09 9.77; C3 8.64 8.41 8.72; C4 7.33 8.28 7.93; F5 7.47 7.60 6.79; F6 6.86 9.50 7.61; F7 6.40 7.67 8.67; C8 9.78 7.78 8.25; C9 10.95 7.77 9.03; C10 12.17 7.05 8.55; O11 11.05 8.35 10.15; H12 9.75 7.24 7.32; H13 12.58 6.44 9.36; H14 12.93 7.80 8.31; H15 11.98 6.44 7.67; O16 10.53 10.81 9.24; C17 9.88 11.53 8.44; C18 10.58 11.70 7.08; F19 11.77 12.29 7.24; F20 10.79 10.50 6.52; F21 9.86 12.44 6.22; C22 8.68 12.17 8.67; C23 8.09 12.14 9.95; C24 6.82 12.87 10.21; O25 8.59 11.51 10.93; H26 8.22 12.75 7.89; H27 6.02 12.13 10.35; H28 6.90 13.43 11.14; H29 6.54 13.53 9.40; O30 12.02 10.63 11.29; C31 12.73 11.04 12.24; C32 14.22 11.09 11.89; F33 14.98 11.50 12.92; F34 14.66 9.88 11.52; F35 14.43 11.93 10.87; C36 12.31 11.45 13.49; C37 10.94 11.50 13.80; C38 10.48 12.04 15.11; O39 10.03 11.11 13.00; H40 13.03 11.79 14.22; H41 10.02 11.22 15.68; H42 11.29 12.47 15.70; H43 9.70 12.78 14.95; O44 10.92 8.59 12.67; C45 10.51 8.16 13.78; C46 11.61 7.50 14.62; F47 11.17 7.05 15.81; F48 12.15 6.47 13.96; F49 12.60 8.38 14.87; C50 9.22 8.21 14.28; C51 8.17 8.68 13.47; C52 6.75 8.63 13.96; O53 8.34 9.15 12.31; H54 9.00 7.80 15.25; H55 6.13 8.13 13.22; H56 6.38 9.66 14.04; H57 6.66 8.14 14.92"}]}, "notes_on_the_results": {"doubts": ["In the surface with 3 tfac on its Hf atom and 3 H on its O atoms the ligands come within 2.5 Å of their periodic images, so its energy is that of a crowded layer.", "In the surface with 4 tfac on its Hf atom and 4 H on its O atoms the ligands come within 2.2 Å of their periodic images, so its energy is that of a crowded layer."]}, "run_times": ["r²SCAN+rVV10 relaxation in our DFT code, with the learned potential PET-MAD choosing the steps, 25 runs (93 to 153 atoms): 36 to 365 s each on 16 vCPUs (AMD EPYC, AMD EPYC 9755, Intel Xeon).", "r²SCAN+rVV10 single point in our DFT code, with a search for lower electronic states, 25 runs (93 to 153 atoms): 81 to 774 s each on 16 vCPUs (AMD EPYC, AMD EPYC 9755, Intel Xeon).", "search for low forms with the learned potential PET-MAD and D3(BJ), 11 runs (96 to 153 atoms): 1,595 to 4,874 s each on 16 vCPUs (AMD EPYC, Intel Xeon).", "search for low forms with the learned potential PET-MAD and D3(BJ) (93 atoms): 1,671 s on 32 vCPUs (AMD EPYC).", "rev-vdW-DF2 single point in our DFT code, with a search for lower electronic states, 5 runs (93 to 153 atoms): 45 to 173 s each on 16 vCPUs (AMD EPYC, AMD EPYC 9755).", "RPBE single point in our DFT code, with a search for lower electronic states, 5 runs (93 to 153 atoms): 38 to 211 s each on 16 vCPUs (AMD EPYC, AMD EPYC 9755).", "HSE06-D3(BJ) single point in our DFT code, with a search for lower electronic states (93 atoms): 17 s on one H200.", "ωB97M-V single point in our DFT code, with a search for lower electronic states (93 atoms): 49 s on one H200.", "HSE06-D3(BJ) single point in our DFT code, with a search for lower electronic states, 4 runs (96 to 153 atoms): 21 to 24 s each on one H100.", "ωB97M-V single point in our DFT code, with a search for lower electronic states, 4 runs (96 to 153 atoms): 46 to 58 s each on one H100.", "search for a molecule's low forms with the learned potential OrbMol-v2, 2 runs (15 to 57 atoms): 101 to 464 s each on 8 vCPUs (AMD EPYC, Intel Xeon).", "r²SCAN+rVV10 relaxation of a molecule in our DFT code, with the learned potential OrbMol-v2 choosing the steps, 3 runs (15 to 57 atoms): 47 to 250 s each on 16 vCPUs (AMD EPYC, Intel Xeon).", "r²SCAN+rVV10 single point of a molecule in our DFT code, with a search for lower electronic states, 3 runs (15 to 57 atoms): 43 to 143 s each on 16 vCPUs (AMD EPYC).", "rev-vdW-DF2 single point of a molecule in our DFT code, with a search for lower electronic states, 2 runs (15 to 57 atoms): 20 to 53 s each on 16 vCPUs (AMD EPYC).", "RPBE single point of a molecule in our DFT code, with a search for lower electronic states, 2 runs (15 to 57 atoms): 10 to 35 s each on 16 vCPUs (AMD EPYC).", "HSE06-D3(BJ) single point of a molecule in our DFT code, with a search for lower electronic states, 2 runs (15 to 57 atoms): 19 to 22 s each on one H200.", "ωB97M-V single point of a molecule in our DFT code, with a search for lower electronic states, 2 runs (15 to 57 atoms): 22 to 36 s each on one H200."]}